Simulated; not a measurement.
{"formula": "NiCu", "space_group": "P-6m2", "property": "relaxed structure and formation energy", "method": {"name": "r²SCAN", "program": "dft", "known_error": "On magnetic metals in our tests, it missed measured formation enthalpies by 0.08 eV per atom and volumes by 2% on average. Its competing phases and elements may have used one too. Put on one zero, their energies agreed within 0.13 meV per atom in nine of ten, but about one magnetic run in fifty ended in another state."}, "notes": ["A learned potential took the relaxation's first steps, and DFT finished it. No distortion of lower symmetry was looked for, except any that an order of spins or orbitals brings, so the crystal may be unstable against one.", "The hull is built from a list of measured and predicted phases of these elements, in the same method. Most of those were relaxed by a learned potential and then loosely by DFT, which in a few left the potential's cell as it was.", "In our tests the cohesive energies of 22 transition metals missed by 0.4 eV per atom on average, and a compound carries its elements' errors in proportion.", "The states at the Fermi level are averaged over about 0.1 eV.", "The formation energy is relative to ferromagnetic fcc Ni and fcc Cu.", "The relaxed crystal is itself among the listed phases, one from the Materials Project."], "caution": "Some of these results are doubtful; see the notes after them.", "values": {"formation_energy_eV_per_atom": 0.056, "energy_above_hull_meV_per_atom": 56, "cohesive_energy_eV_per_atom": 4.22, "band_gap_eV": 0.0, "states_at_fermi_level_per_eV_per_atom": 0.58, "unenhanced_sommerfeld_coefficient_mJ_per_K2_per_mol_of_atoms": 1.37, "density_g_per_cm3": 9.31, "volume_Å3_per_atom": 10.9, "magnetic_order": "antiferromagnetic", "kind_of_order_is_decided_in_this_method": false, "net_moment_μB_per_formula_unit": 0.0, "dimensions_of_bonding": 3, "is_polar": false, "nearest_neighbours_Å": {"Cu–Cu": 2.47, "Ni–Ni": 2.47}, "neighbours": {"Ni": "6 Ni at 2.47 Å and 6 Cu at 2.50 Å [anticuboctahedron]", "Cu": "6 Cu at 2.47 Å and 6 Ni at 2.50 Å [anticuboctahedron]"}, "lowest_mixture_of_other_formulas": [{"formula": "Cu", "share_of_atoms": 0.5}, {"formula": "Ni", "share_of_atoms": 0.5}], "energy_above_that_mixture_meV_per_atom": 56}, "structure": {"cell": {"a": 2.474, "c": 4.112}, "sites": [["Ni", "1a", 0, 0, 0], ["Cu", "1d", "1/3", "2/3", 0.5]], "relaxed_in": "r²SCAN", "before_relaxation": {"source": "a calculated one from the Alexandria database", "space_group": "P-6m2", "cell": {"a": 2.507, "c": 4.157}, "sites": [["Ni", "1a", 0, 0, 0], ["Cu", "1d", "1/3", "2/3", 0.5]]}}, "notes_on_the_results": {"notes": ["Another structure of this formula, one from the Materials Project in space group R-3m, lies 17 meV per atom below the crystal. That structure has a formation energy of 0.039 eV per atom and 10.9 Å³ per atom, and is listed with 2 atoms in its primitive cell. On its own mesh of k-points, that structure's gap is zero in r²SCAN.", "The magnetic order is undecided, since the lowest states are too close to rank with confidence. DFT often gives a metal weak moments that the real one lacks, so this one's may not be real."]}, "run_times": {"relaxation_and_ground_state": ["The learned potential PET-OMat, first guess at the structure, which DFT may not use (2 atoms): 9 s on 4 vCPUs (Intel Xeon).", "r²SCAN single point, 5 runs: from 6 s (2 atoms, 486 k-points, spin-polarised) to 15 s (4 atoms, 2,166 k-points, spin-polarised, light settings) on 4 vCPUs (AMD EPYC), summing to 47 s.", "r²SCAN relaxation, 2 runs (2 atoms, 4,800 k-points, spin-polarised, 5 steps): 19 to 24 s each on 4 vCPUs (AMD EPYC).", "r²SCAN relaxation, 2 runs (spin-polarised): 14 s (2 atoms, 11,664 k-points, 4 steps) and 16 s (4 atoms, 5,832 k-points, 6 steps) on 16 vCPUs (AMD EPYC).", "r²SCAN single point, 2 runs (4 atoms, 2,400 k-points, spin-polarised, light settings): 77 to 94 s each on 4 vCPUs (AMD EPYC).", "r²SCAN single point with band energies (4 atoms, 5,832 k-points, bands at 358 k-points, spin-polarised): 18 s on 16 vCPUs (Intel Xeon).", "Together these used 31 vCPU-minutes."]}}